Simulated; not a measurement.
{"formula": "ZnGa3Al", "space_group": "P-1", "property": "optical response and colour of a metal", "method": {"name": "r²SCAN", "program": "dft", "known_error": "In our tests on 21 metals, its reflectance near 633 nm missed the measured one by 4 percentage points in the median, but by 19 to 28 in copper, TiN and AuAl₂, and in an earlier test by 38 in VN."}, "notes": ["The spectrum is that of independent particles, without local fields or spin–orbit coupling. The free electrons' damping isn't calculated, but taken as 0.1 eV. The transitions between bands are smeared by 0.1 eV, and their lifetimes, which would smooth peaks and dips, are left out.", "A reflectance is a flat surface's at normal incidence, and the colour is that of its mirror reflection in daylight. They and ε are means over polarisations. The film is free-standing and has that mean ε, and the sunlight is AM1.5G. The sphere is far smaller than the wavelength, and a value for a range is a mean over photon energy.", "The lowest plasmon is taken as the first energy at which ε₁ rises through zero with an ε₂ under 2, or under 5 if that zero is sharp. The strongest peak of energy loss can lie far higher. Over 8 eV ε₁ often grazes zero, so the plasmon can be many eV wide, and another zero could have counted. Its energy hasn't been tested against measurement."], "values": {"unscreened_plasma_energy_of_free_electrons_eV": 9.24, "least_unscreened_plasma_energy_over_polarisations_eV": 7.91, "polarisation_of_plasmon_and_onset": "in the direction in which the crystal conducts best", "lowest_plasmon_eV": 13.89, "interband_onset_eV": null, "reflectance_percent": {"450 nm": 87, "550 nm": 85, "633 nm": 83, "650 nm": 83}, "permittivity_at_633_nm": {"ε1": -40, "ε2": 38}, "interband_ε2": {"0.5 eV": 170, "0.75 eV": 82, "1 eV": 55, "1.25 eV": 46, "1.5 eV": 45, "2 eV": 36, "3 eV": 9.9, "5 eV": 1.6}, "plasmonic_quality_−ε1/ε2_at_633_nm": 1.1, "colour_CIELAB": {"L*": 94, "a*": -1, "b*": -1, "C*": 1}, "sunlight_absorbed_by_an_opaque_piece_percent": 14, "daylight_through_a_10_nm_film_percent": 7, "width_of_hyperbolic_range_eV": 0.0, "absorption_of_a_small_sphere_in_water_um2_per_um3": {"400 to 700 nm": 3.6, "700 to 1350 nm": 1.5}, "mean_interband_ε2_from_800_to_2500_nm": 70}, "structure": {"cell": {"a": 5.158, "b": 5.429, "c": 6.967, "alpha": 115.91, "beta": 94.63, "gamma": 97.84}, "sites": [["Zn", "2i", 0.0869, 0.3976, 0.217], ["Ga", "2i", 0.0891, 0.8893, 0.1994], ["Ga", "2i", 0.2977, 0.3662, 0.5905], ["Ga", "2i", 0.4851, 0.2481, -0.0001], ["Al", "2i", 0.2942, 0.8638, 0.5845]], "relaxed_in": "r²SCAN", "starting_structure": "a calculated one from the Alexandria database"}, "ground_state": {"method": "r²SCAN", "program": "dft", "energy_above_hull_meV_per_atom": 102, "magnetic_order": "none"}, "notes_on_the_results": {"notes": ["The free electrons' plasma energy is 9.24 eV (10.3 at 32° from a, 9.3 at 21° from c and 7.9 at 48° from b). The plasmon is given for light polarised in the direction in which the crystal conducts best. With the transitions between bands, the lowest plasmon lies at 13.89 eV, where that polarisation's ε₁ rises through zero and ε₂, with the free electrons' part, is 0.18.", "For light polarised in the direction in which the crystal conducts best, the ε₂ of the transitions between bands is already over 1 at 0.3 eV, the lowest energy that is looked at, so no onset is given. A clear window, in which it stays under 1 just above the plasmon, is looked for only where the plasmon lies under 5 eV.", "At 633 nm, by axis, ε is −53 + 27i at 27° from a, −47 + 31i at 15° from c and −21 + 56i at 43° from b. Depending on the polarisation, the reflectance runs from 75 to 89%, a contrast of 14 points.", "The absorption of a small sphere of it in water has no strong, clear peak between 0.5 and 5 eV, but rises to 30 μm² per μm³ by 5 eV. The sphere's plasmon needs ε₁ near −3.5 and a small ε₂."]}, "run_times": {"this_property": ["r²SCAN single point with independent-particle optics (10 atoms, 420 k-points, 210-point k-mesh for the optics, 109 bands, k·p interpolation between the k-points): 69 s on 16 vCPUs (AMD EPYC)."]}}